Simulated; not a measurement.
{"formula": "Zn3In2Se6", "space_group": "P3m1", "property": "relaxed structure and formation energy", "method": {"name": "r²SCAN+rVV10", "program": "dft", "known_error": "On layered crystals in our tests, it missed measured formation enthalpies by 0.08 eV per atom and volumes by 1.9% on average. Its competing phases and elements may have used any of our builds. Put on one zero, their energies agreed within 0.13 meV per atom in nine of ten, but about one magnetic run in fifty ended in another state."}, "notes": ["A learned potential took the relaxation's first steps, and DFT finished it. No distortion of lower symmetry was looked for, except any that an order of spins or orbitals brings, so the crystal may be unstable against one.", "The hull is built from a list of measured and predicted phases of these elements, in the same method. Most of those were relaxed by a learned potential and then loosely by DFT, which in a few left the potential's cell as it was.", "A label such as Zn1 counts that element's sites, in the structure's order.", "The formation energy is relative to hcp Zn, fcc In and trigonal Se.", "Our list of phases has no other structure of this formula, so none was compared."], "caution": "Some of these results are doubtful; see the notes after them.", "values": {"formation_energy_eV_per_atom": -0.705, "energy_above_hull_meV_per_atom": 66, "cohesive_energy_eV_per_atom": 3.12, "band_gap_eV": 0.05, "gap_is_direct": true, "least_direct_gap_eV": 0.05, "density_g_per_cm3": 5.53, "volume_Å3_per_atom": 24.56, "magnetic_order": "none", "dimensions_of_bonding": 2, "is_polar": true, "nearest_neighbours_Å": {"Zn–Se": 2.37, "In–Se": 2.59}, "neighbours": {"Zn1, Zn2 and Zn3": "4 Se at 2.37 to 2.54 Å [ZnSe₄ tetrahedron, angles 106 to 112°]", "In1": "4 Se (3 at 2.59 and 1 at 2.63 Å) [InSe₄ tetrahedron, angles 102 to 116°]", "In2": "6 Se (3 at 2.72 and 3 at 2.79 Å) [InSe₆ octahedron, angles 86 to 96°]", "Se1": "3 In at 2.59 Å", "Se2": "4 Zn (3 at 2.42 and 1 at 2.54 Å)", "Se3 and Se6": "1 Zn at 2.37 to 2.54 Å and 3 In at 2.72 to 2.79 Å", "Se4": "3 Zn at 2.48 Å and 1 In at 2.63 Å", "Se5": "3 Zn at 2.44 Å"}, "shortest_distances_of_other_pairs_Å": {"Zn–Zn": 3.97}, "lowest_mixture_of_other_formulas": [{"formula": "ZnIn2Se4", "space_group": "I-4", "share_of_atoms": 0.636, "formation_energy_eV_per_atom": -0.737, "structure_is_from": "the Materials Project"}, {"formula": "ZnSe", "space_group": "F-43m", "share_of_atoms": 0.364, "formation_energy_eV_per_atom": -0.828, "structure_is_from": "the Materials Project"}], "energy_above_that_mixture_meV_per_atom": 66}, "structure": {"cell": {"a": 4.026, "c": 19.247}, "sites": [["Zn", "1a", 0, 0, 0], ["Zn", "1a", 0, 0, 0.425], ["Zn", "1b", "1/3", "2/3", 0.5925], ["In", "1b", "1/3", "2/3", 0.1822], ["In", "1c", "2/3", "1/3", 0.7972], ["Se", "1a", 0, 0, 0.2417], ["Se", "1a", 0, 0, 0.5571], ["Se", "1a", 0, 0, 0.8771], ["Se", "1b", "1/3", "2/3", 0.0455], ["Se", "1b", "1/3", "2/3", 0.3856], ["Se", "1b", "1/3", "2/3", 0.7243]], "relaxed_in": "r²SCAN+rVV10", "before_relaxation": {"source": "a calculated one from the Alexandria database", "space_group": "P3m1", "cell": {"a": 4.096, "c": 19.578}, "sites": [["Zn", "1a", 0, 0, 0], ["Zn", "1a", 0, 0, 0.4261], ["Zn", "1b", "1/3", "2/3", 0.5944], ["In", "1b", "1/3", "2/3", 0.1818], ["In", "1c", "2/3", "1/3", 0.7984], ["Se", "1a", 0, 0, 0.241], ["Se", "1a", 0, 0, 0.5582], ["Se", "1a", 0, 0, 0.8771], ["Se", "1b", "1/3", "2/3", 0.0454], ["Se", "1b", "1/3", "2/3", 0.3862], ["Se", "1b", "1/3", "2/3", 0.7261]]}}, "notes_on_the_results": {"notes": ["With a gap as narrow as this crystal's, r²SCAN+rVV10 can put the wrong valley lowest, as it does in Ge.", "Through its 4 Se, Zn1 shares corners with 6 Zn (Zn–Se–Zn 108°) and 6 In. Through its 4 Se, Zn2 shares corners with 9 Zn (Zn–Se–Zn 106 to 111°). Through its 4 Se, Zn3 shares corners with 9 Zn (Zn–Se–Zn 106 to 112°) and 3 In. Through its 4 Se, In1 shares corners with 3 Zn and 6 In (In–Se–In 102°). Through its 6 Se, In2 shares edges with 6 In, and corners with 6 Zn.", "The strongest bonds, judged by their lengths, form layers, and the shortest contact between those is Zn–Se at 3.53 Å.", "No lower state came from starting with parallel spins.", "The band gap is direct, at Γ. The valence bands are as high at A, to within 0.01 eV.", "In r²SCAN+rVV10, a gap as narrow as this crystal's is often half the real one, or less."]}, "run_times": {"relaxation_and_ground_state": ["The learned potential PET-MAD, first guess at the structure, which DFT may not use (11 atoms): 9 s on 4 vCPUs (AMD EPYC).", "r²SCAN+rVV10 single point, 2 runs (11 atoms): 17 s (36 k-points, spin-polarised) and 19 s (162 k-points, light settings) on 4 vCPUs (AMD EPYC).", "r²SCAN+rVV10 single point, 2 runs (11 atoms, 162 k-points, spin-polarised, light settings): 10 to 11 s each on 16 vCPUs (AMD EPYC).", "r²SCAN+rVV10 relaxation, 2 runs (11 atoms): 14 s (441 k-points, 2 steps) and 24 s (162 k-points, 8 steps) on 16 vCPUs (AMD EPYC).", "r²SCAN+rVV10 single point with band energies (11 atoms, 200 k-points, bands at 115 k-points): 16 s on 16 vCPUs (AMD EPYC).", "r²SCAN+rVV10 single point with band energies (11 atoms, 200 k-points, bands at 13 k-points): 23 s on 4 vCPUs (AMD EPYC).", "Together these used 25 vCPU-minutes."]}}